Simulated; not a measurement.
{"property": "XPS core-level shifts at a defect", "host": "α-quartz SiO₂", "formula": "SiO2", "space_group": "P3_221", "defect": "C on a site of Si next to an interstitial Li", "symbol": "C_Si–Li_i(-1)", "charge": -1, "series": ["Core-level shifts of Li in α-quartz SiO₂", "Core-level shifts of C in α-quartz SiO₂", "Core-level shifts of the host's atoms around a guest on a site of Si next to an interstitial Li in α-quartz SiO₂"], "method": "Every value is calculated by DFT, and not measured, in the plane-wave PAW program VASP 6.6.1. The cell has 144 sites, on a lattice from r²SCAN in our DFT code, with one mean-value k-point, a cutoff of 410 eV and the PAW files C, Li_GW, O and Si_GW. The start is the lowest state of this charge in an earlier search of many sites, shapes and spins, in r²SCAN and HSE06. Its relaxation is in the meta-GGA r²SCAN, as a closed shell. That state's bonds, charges and core levels are used to choose at most three atoms, within 5.5 Å of the defect. On that structure, r²SCAN, the screened hybrid HSE06 and the GGA PBEsol give each one's binding energy as the difference of two total energies (ΔSCF), without and with a whole core hole. Its electron leaves the cell, the valence electrons relax, and the atoms and the other core electrons are held. The hole has no spin, and there is no spin–orbit coupling. Such an energy holds a constant of the PAW file, so only its shift is given, from a reference in the same supercell. Our own code aligns each cell with the perfect one by its far atoms' core levels, and takes out the potential of a charged defect's images, as Kumagai and Oba's point charges (Phys. Rev. B 89, 195205) in the crystal's calculated static permittivity. Bader charges are from critic2, with the smooth valence density summed in the whole density's basins, so they can differ from all-electron ones. The warm-ups start from neutral atoms' density, which in a charged cell draws a harmless warning from VASP's mixer (BRMIX).", "definitions": "A positive shift is to a higher binding energy. It's that between two peaks of one sample, with one Fermi level, in the limit of few defects. A defect that moves the Fermi level also moves all the peaks together, which isn't counted. A charged defect's own potential is counted, with no screening by free carriers or by a nearby defect of the other sign. The initial-state part is from the Kohn–Sham core level in the ground state, and the screening part is the rest, which is negative where the electrons screen the hole better than at the reference. The final state is the one that an SCF with a closed shell reached, and there are no satellites, widths or intensities. Few atoms lie beside a dilute defect, so a shift doesn't show that its peak could be seen. A small v is a vacancy.", "lab_check": "This method missed its lab check, whose mark was a mean miss of 25%. On 36 shifts of a host's atom with one or two known bonds changed, r²SCAN's mean miss was 0.63 eV, or 56% of the measured shifts' mean size (59% in HSE06 and 52% in PBEsol). Of the 34 that were measured at 0.3 eV or more, it gave 33 the right sign and 1 almost no shift, but it gave the smaller shift of Si–H in silicon the wrong sign. All are lines of O, C, Si, Ge or As, so no metal's line was checked, and none was measured at a lone defect in a bulk crystal. They are of the same bond at a surface, at an interface or in a film, where its strain, screening and charge differ. Our shift was too large in 13 of the 14 where our defect was charged (mostly O–H), and too small in 15 of the 22 where it was neutral. On 6 shifts between two forms of a guest, mostly in heavily doped or implanted samples, r²SCAN's mean miss was 2.55 eV (89%), with every sign right. Most of that miss is from two shifts in SiO₂ between forms of opposite charge, which it made about 2.5 times too large.", "known_error": "In our tests in r²SCAN, a cell about twice as large moved 35 shifts at 16 charged defects by a mean 0.02 eV (1.5% of their mean size) and at most 0.08, and 12 shifts at 6 neutral ones by a mean 0.04 eV (6%) and at most 0.15, at a deep defect in silicon. A cutoff of 600 eV with harder PAW files for the light elements moved 20 shifts by a mean 0.01 eV (0.7%). Like atoms' core levels in the perfect cells differ by up to 0.04 eV, and mostly by under 0.01, so a shift of under 0.1 eV means little. Searching 61 defects again, with three times the random moves, found a lower state at 7 of their 183 stable charges (4%).", "lines": [{"line": "Li 1s", "atom": "Li1", "which": "the defect's own Li", "neighbours_in_r²SCAN": "3 O at 1.74 to 2.32 Å", "Bader_charge_in_r²SCAN_e": 0.86, "against": "the line of Li_i(+1) in the same crystal", "shift_eV": {"r²SCAN": -4.29, "HSE06": -4.33, "PBEsol": -4.13}, "agreement_between_methods": "The three methods agree on the sign. They span 0.20 eV, or 5% of their mean size.", "parts_in_r²SCAN_eV": {"initial_state": -4.31, "screening": 0.02}, "alignment_and_images_included_in_r²SCAN_eV": -1.52, "reference_sites_in_r²SCAN": [{"neighbours": "4 O at 1.95 to 1.98 Å and 2 Si at 2.55 to 2.60 Å", "Bader_charge_e": 0.87}]}, {"line": "C 1s", "atom": "C2", "which": "the defect's own C", "neighbours_in_r²SCAN": "2 O at 1.33 to 1.36 Å", "Bader_charge_in_r²SCAN_e": 1.2, "against": "the line of C_Si(0) in the same crystal", "shift_eV": {"r²SCAN": -5.68, "HSE06": -5.43, "PBEsol": -5.54}, "agreement_between_methods": "The three methods agree on the sign. They span 0.25 eV, or 5% of their mean size.", "parts_in_r²SCAN_eV": {"initial_state": -5.34, "screening": -0.34}, "alignment_and_images_included_in_r²SCAN_eV": -0.72, "reference_sites_in_r²SCAN": [{"neighbours": "4 O at 1.39 to 1.40 Å", "Bader_charge_e": 2.32}]}, {"line": "O 1s", "atom": "O4", "which": "the O whose bonds the defect changes most, or one of several such, which is on or near a site of its own, 1.4 Å from the nearest part of the defect", "neighbours_in_r²SCAN": "1 C at 1.36 Å and 1 Si at 1.64 Å", "Bader_charge_in_r²SCAN_e": -1.4, "against": "the line of O in the perfect crystal", "shift_eV": {"r²SCAN": -0.72, "HSE06": -0.67, "PBEsol": -0.67}, "agreement_between_methods": "The three methods agree on the sign. They span 0.05 eV, or 7% of their mean size.", "parts_in_r²SCAN_eV": {"initial_state": -0.28, "screening": -0.44}, "alignment_and_images_included_in_r²SCAN_eV": -0.77, "reference_sites_in_r²SCAN": [{"neighbours": "2 Si at 1.61 to 1.62 Å", "Bader_charge_e": -1.62}]}], "structure_in_r²SCAN": {"shape": "One Li lies between the sites, with 3 O at 1.74 to 2.32 Å. One C lies between the sites, with 2 O at 1.33 to 1.36 Å. A 4-fold site of Si is empty, 1.93 Å from the Li and 1.46 Å from the C. Those two atoms are 3.31 Å apart.", "largest_force_eV_per_Å": 0.03, "triplet_above_the_closed_shell_at_this_structure_and_k_point_eV": 2.19, "nearest_and_most_shifted_atoms": {"columns": "atom, x, y and z (Å from the defect's middle), Bader charge (e), and initial-state shift (eV; C 1s, Li 1s, O 1s and Si 2p) from its own site in the perfect crystal, or for one of the defect's own atoms from its reference", "rows": ["Li1 0.973 -1.438 -0.129 +0.86 -4.31", "C2 -1.018 1.181 0.265 +1.20 -5.34", "O3 0.202 1.627 0.530 -1.43 -0.25", "O4 -1.041 1.026 -1.083 -1.40 -0.28", "O5 2.027 -0.147 -0.627 -1.57 -3.73", "O6 -0.709 -1.395 0.385 -1.56 -3.50", "O7 1.423 -3.463 -1.179 -1.63 -0.29", "O8 2.654 -2.818 0.970 -1.63 -0.38", "Si9 -2.421 0.578 -1.854 +3.23 -0.62", "Si10 1.036 2.538 1.577 +3.23 -0.52", "O11 -3.043 3.184 0.471 -1.62 -0.66", "O12 -3.491 -0.022 -0.820 -1.61 -0.75", "Si13 2.537 -3.996 -0.129 +3.23 -0.42", "O14 -0.449 -2.422 -2.600 -1.62 -0.67", "Si15 -1.518 -1.820 1.643 +3.20 -2.10", "Si16 -0.007 -3.781 -1.877 +3.23 -0.52", "Si17 2.673 0.482 -1.883 +3.20 -2.17", "O18 -2.504 -0.718 2.344 -1.62 -1.29", "O19 2.059 1.888 -2.473 -1.62 -1.20", "O20 2.653 -0.496 -3.220 -1.63 -1.20", "O21 4.263 0.780 -1.518 -1.62 -1.24"]}, "references": {"C_Si(0)": "One C lies on a 4-fold site of Si, with 4 O at 1.39 to 1.40 Å.", "Li_i(+1)": "One Li lies between the sites, with 4 O at 1.95 to 1.98 Å and 2 Si at 2.55 to 2.60 Å."}, "primitive_cell_Å": ["4.9192 0.0000 0.0000", "-2.4596 4.2602 0.0000", "0.0000 0.0000 5.4160"], "supercell_matrix": [[-2, 1, 0], [-2, -3, 0], [2, 1, 2]], "nearest_image_Å": 13}, "run_times": ["r²SCAN relaxation in VASP, with core levels and a triplet's single point, 3 runs (144 to 145 atoms): 675 to 1,159 s each on 16 vCPUs (AMD EPYC, Intel Xeon).", "r²SCAN relaxation of the perfect cell in VASP, with core levels and Bader charges (144 atoms): 271 s on 16 vCPUs (Intel Xeon).", "r²SCAN single point in VASP, and its Bader charges in critic2, 4 runs (144 to 145 atoms): 191 to 225 s each on 16 vCPUs (AMD EPYC, Intel Xeon).", "r²SCAN single points without a core hole and with each, in VASP, from a semilocal warm-up, 4 runs (144 to 145 atoms): 248 to 822 s each on 16 vCPUs (AMD EPYC).", "HSE06 single point without a core hole, in VASP, from a semilocal warm-up, 4 runs (144 to 145 atoms): 511 to 721 s each on 16 vCPUs (AMD EPYC).", "HSE06 single point with a core hole, in VASP, from a semilocal warm-up, 6 runs (144 to 145 atoms): 548 to 1,044 s each on 16 vCPUs (AMD EPYC, Intel Xeon).", "PBEsol single points without a core hole and with each, in VASP, from a semilocal warm-up, 4 runs (144 to 145 atoms): 157 to 355 s each on 16 vCPUs (AMD EPYC).", "PBEsol single point without a core hole, in VASP, from a semilocal warm-up (144 atoms): 74 s on 16 vCPUs (Intel Xeon)."]}